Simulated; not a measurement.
{"formula": "YMnW2O8", "space_group": "P1", "property": "altermagnetism and spin splitting", "method": {"name": "r²SCAN+U (U = 1.7 eV on Mn and 3 eV on W)", "program": "dft", "known_error": "Its classing of a given order agreed with a second analysis for all 137 antiferromagnets in our tests, so it is as sure as the calculated order and structure."}, "notes": ["These values belong to the calculated collinear order, which may well not be the real one, and another order would have others.", "The values leave out spin–orbit coupling.", "The remaining notes are on the crystal's structure and ground state.", "The gap in r²SCAN+U may be too narrow, but a U on Mo or W can also open a gap in a crystal that is really a metal.", "The magnetic orders were compared without spin–orbit coupling, which is strong on W, and can change which is lowest.", "r²SCAN+U can choose the wrong magnetic order, or give one to a crystal that really has none."], "caution": "The crystal's structure or ground state is in some doubt; see the notes after the results.", "structure": {"cell": {"a": 5.148, "b": 5.76, "c": 6.102, "alpha": 67.38, "beta": 65.44, "gamma": 87.18}, "sites": [["Y", "1a", 0, 0, 0], ["Mn", "1a", 0.5315, 0.6026, 0.9559], ["W", "1a", 0.2517, 0.6356, 0.5302], ["W", "1a", 0.784, 0.2951, 0.5034], ["O", "1a", 0.18, 0.4208, 0.3323], ["O", "1a", 0.2509, 0.904, 0.2599], ["O", "1a", 0.2579, 0.7501, 0.7867], ["O", "1a", 0.3818, 0.2985, 0.7214], ["O", "1a", 0.696, 0.6463, 0.3257], ["O", "1a", 0.7601, 0.1862, 0.2796], ["O", "1a", 0.7714, -0.0145, 0.759], ["O", "1a", 0.8632, 0.4446, 0.7592]], "relaxed_in": "r²SCAN+U (U = 1.7 eV on Mn and 3 eV on W)", "starting_structure": "a calculated one from the Alexandria database"}, "values": {"is_altermagnet": false, "largest_spin_moment_within_a_sphere_μB": 4.08}, "ground_state": {"method": "r²SCAN+U", "program": "dft", "energy_above_hull_meV_per_atom": 70, "magnetic_order": "antiferromagnetic", "kind_of_order_is_decided_in_this_method": false}, "notes_on_the_results": {"notes": ["In the calculated order, spins are opposed in all of the Mn–W1 pairs at 3.27 Å and in all at 3.40 Å. An element's sites are numbered as they come in the structure. The real crystal's pattern can be another.", "It isn't an altermagnet, since a translation takes one spin's atoms to the other's, which makes the two spins' bands the same at every k-point. None of the orders that were searched is one.", "The remaining notes are on the crystal's structure and ground state.", "The magnetic order is undecided, since the lowest states are too close to rank with confidence.", "The gap depends on the order: in r²SCAN+U and on the same k-points, another state, with a net moment of 4.0 μB per formula unit, has a gap that is 0.06 eV narrower."]}}